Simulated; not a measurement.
{"material": "PtSn₄ on O-terminated diamond(111)", "family": "contacts to diamond", "design": {"semiconductor": "diamond", "face": "(111)", "contact": "PtSn4", "termination": "O"}, "name": "PtSn₄ on O-terminated diamond(111)", "semiconductor": "diamond", "semiconductor_face": "(111)", "contact": "PtSn4", "contact_structure": "relaxed from COD 1522862", "contact_space_group": "Ccce", "spin": "none, so any magnetic order is left out", "terminating_element": "O", "segregated_element": null, "method": "Periodic cells of alternating semiconductor and contact, each with two interfaces and its own orientation of the contact, which takes the strain. The learned potential PET-MAD chose each cell's endings and arrangement. Our DFT code then relaxed all but the semiconductor's middle in r²SCAN (PAW, 480 eV). A barrier joins r²SCAN's Fermi level to the bulk's HSE06 band edges through the electrostatic potential in that middle, with spin–orbit coupling in the valence edge. It and the interface energy are means of the cell's two interfaces. The interface energy is against the bulk semiconductor and the strained contact, whose strain energy is the learned potential's, at the chemical potentials given, which are in the middle of any range that is left free, and against the pure element for any added atoms. That with no reservoir has each cell at the potentials that favour it least, of those that the two crystals allow. A relaxation has settled once its forces are under 0.12 eV/Å and the next step promises under 0.03 eV, or once they are under 0.35 eV/Å and two steps have gained under 0.03 eV.", "check_against_measurements": {"summary": "This method failed its comparison with measurements on such contacts. Against published hole barriers of 38 contacts on bare or terminated diamond, it was 0.62 eV off (root mean square), and 0.31 eV too high on average. The difference between two contacts or terminations was 0.66 eV off, which ties with the 0.67 eV of predicting none. Compounds and interface energies are unchecked. That comparison came before terminated faces were made to keep their order, and a rerun of most of those cases was no better. The calculated gap is 5.30 eV, against a measured 5.47 (as quoted by Baumann and Nemanich, Journal of Applied Physics 83, 2072, 1998). So these values are this method's, and aren't known to be a real contact's.", "properties": {}}, "notes": ["with one cell, the barrier is that of the arrangement found, and another search could give a different one", "the interface energy includes the added atoms' binding, against their own gas or crystal, so it can be negative", "every interface is clean and at 0 K; the search lets the outer 3 to 4 Å of each crystal mix, which for a reactive metal can take up most or all of the contact, as that may be only 11 Å thick", "the search is short and can miss the lowest arrangement, and the barriers have no image lowering or band bending", "the k-mesh is shifted to leave out the zone's centre, so states at a band's very edge aren't sampled; a negative barrier means that the Fermi level lies in the band, and its size is rough", "VASP supplied the band edges' small steps from the k-mesh to the true extrema, and the spin–orbit shift", "each face has one terminating atom for each of its outer atoms, and the search favoured arrangements that keep that layer on it under the contact"], "electron_barrier_eV": 4.16, "hole_barrier_eV": 1.14, "hse06_band_gap_eV": 5.3, "interface_energy_J_per_m2": -1.87, "interface_energy_with_no_reservoir_J_per_m2": -1.79, "values_are": "means over the cells", "cells_without_a_result": 0, "barrier_standard_error_eV": 0.52, "barrier_standard_error_is": "from the 0.52 eV by which such a contact's cells usually scatter", "chemical_potentials_against_the_elements_eV": {"C": 0.0, "Pt": -0.8, "Sn": -0.2}, "cells": [{"contact_face": "(001)", "contact_strains_percent": [2.9, 0.3], "area_angstrom2": 38.4, "formula": "C126O14Pt5Sn22", "electron_barrier_eV": 4.16, "hole_barrier_eV": 1.14, "interface_energy_J_per_m2": -1.87, "k_mesh": [6, 6, 1], "largest_force_eV_per_angstrom": 0.095, "relaxation_settled": true, "thickest_mixed_layer_angstrom": 0.0, "contact_atoms": 27, "contact_atoms_over_3.6_angstrom_from_the_semiconductors": 21, "structure_from_the_learned_potential": {"lattice_angstrom": [[-1.259, 6.541, 0.0], [-5.035, -4.361, 0.0], [1.738, -0.565, 38.718]], "species": ["Sn", "Sn", "Pt", "Sn", "Sn", "Sn", "O", "O", "O", "O", "O", "O", "O", "C", "C", "C", "C", "C", "C", "C", "C", "C", "C", "C", "C", "C", "C", "C", "C", "C", "C", "C", "C", "C", "C", "C", "C", "C", "C", "C", "C", "C", "C", "C", "C", "C", "C", "C", "C", "C", "C", "C", "C", "C", "C", "C", "C", "C", "C", "C", "C", "C", "C", "C", "C", "C", "C", "C", "C", "C", "C", "C", "C", "C", "C", "C", "C", "C", "C", "C", "C", "C", "C", "C", "C", "C", "C", "C", "C", "C", "C", "C", "C", "C", "C", "C", "C", "C", "C", "C", "C", "C", "C", "C", "C", "C", "C", "C", "C", "C", "C", "C", "C", "C", "C", "C", "C", "C", "C", "C", "C", "C", "C", "C", "C", "C", "C", "C", "C", "C", "C", "C", "C", "C", "C", "C", "C", "C", "C", "O", "O", "O", "O", "O", "O", "O", "Sn", "Sn", "Sn", "Pt", "Sn", "Sn", "Sn", "Pt", "Sn", "Sn", "Sn", "Sn", "Sn", "Pt", "Sn", "Sn", "Sn", "Sn", "Pt", "Sn", "Sn"], "cartesian_positions_angstrom": [[-2.431, 4.463, -18.45], [-1.497, 0.319, -14.638], [-2.864, 2.182, -13.209], [-4.235, 1.915, -11.064], [-1.372, -0.913, -11.197], [-1.044, 2.385, -11.205], [-1.266, 0.748, -9.92], [-1.15, 5.07, -9.931], [-2.591, 2.916, -9.921], [-3.673, 0.571, -9.822], [-5.188, 3.009, -9.821], [-2.587, -1.547, -9.834], [-4.926, -1.351, -9.815], [-1.242, 5.087, -8.523], [-3.762, 0.708, -8.468], [-1.26, 0.737, -8.498], [-5.051, 2.912, -8.462], [-2.519, -1.464, -8.484], [-2.534, 2.9, -8.5], [-5.033, -1.437, -8.467], [-1.252, -0.725, -7.993], [-5.03, 1.445, -7.966], [-2.516, 1.452, -7.956], [-1.273, 3.636, -7.977], [-5.041, -2.901, -7.949], [-3.78, 3.63, -7.948], [-3.773, -0.731, -7.919], [-5.038, 1.45, -6.427], [-1.255, -0.726, -6.438], [-3.777, 3.627, -6.421], [-5.04, -2.906, -6.421], [-2.511, 1.458, -6.419], [-1.267, 3.635, -6.431], [-3.773, -0.732, -6.407], [-2.52, 4.36, -5.911], [-6.296, 2.179, -5.908], [-2.513, 0.001, -5.906], [-3.777, 2.176, -5.906], [-5.04, -0.002, -5.906], [-1.256, 2.182, -5.902], [-3.777, -2.186, -5.898], [-2.517, 4.361, -4.369], [0.002, -0.002, -4.367], [-5.039, -0.001, -4.366], [-3.777, 2.177, -4.367], [-2.515, 0.002, -4.365], [-1.262, 2.18, -4.364], [-3.775, -2.182, -4.364], [-5.037, -1.456, -3.853], [-1.26, 5.087, -3.851], [-3.779, 0.725, -3.854], [-5.034, 2.907, -3.851], [-1.256, 0.725, -3.852], [-2.52, 2.906, -3.853], [-2.516, -1.453, -3.853], [-5.036, -1.454, -2.313], [-1.259, 5.088, -2.313], [-3.777, 0.727, -2.313], [-5.036, 2.907, -2.313], [-1.259, 0.727, -2.313], [-2.518, 2.907, -2.313], [-2.518, -1.454, -2.313], [-3.777, -0.727, -1.799], [-5.036, 1.454, -1.799], [-2.518, 1.454, -1.799], [-3.777, 3.634, -1.799], [-5.036, -2.907, -1.799], [-1.259, 3.634, -1.799], [-1.259, -0.727, -1.799], [-3.777, -0.727, -0.257], [-5.036, 1.454, -0.257], [-2.518, 1.454, -0.257], [-3.777, 3.634, -0.257], [-5.036, -2.907, -0.257], [-1.259, 3.634, -0.257], [-1.259, -0.727, -0.257], [-2.518, 0.0, 0.257], [-3.777, 2.18, 0.257], [-1.259, 2.18, 0.257], [-2.518, 4.361, 0.257], [-3.777, -2.18, 0.257], [-5.036, 0.0, 0.257], [-1.259, 6.541, 0.257], [-2.518, 0.0, 1.799], [-3.777, 2.18, 1.799], [-1.259, 2.18, 1.799], [-2.518, 4.361, 1.799], [-3.777, -2.18, 1.799], [-5.036, 0.0, 1.799], [-1.259, 6.541, 1.799], [-1.259, 0.727, 2.313], [-2.518, 2.907, 2.313], [-5.036, -1.454, 2.313], [-1.259, 5.088, 2.313], [-2.518, -1.454, 2.313], [-3.777, 0.727, 2.313], [-5.036, 2.907, 2.313], [-1.256, 0.726, 3.852], [-2.518, 2.905, 3.852], [-5.034, -1.455, 3.854], [-1.26, 5.087, 3.853], [-2.518, -1.453, 3.853], [-3.777, 0.729, 3.854], [-5.037, 2.906, 3.851], [-5.039, 1.454, 4.367], [-3.776, 3.633, 4.363], [-1.259, -0.726, 4.368], [-3.776, -0.723, 4.367], [-5.036, -2.909, 4.369], [-1.258, 3.631, 4.364], [-2.514, 1.452, 4.367], [-3.771, 3.634, 5.897], [-1.259, -0.724, 5.909], [-5.04, 1.453, 5.905], [-3.777, -0.722, 5.908], [-5.038, -2.911, 5.909], [-2.519, 1.454, 5.907], [-1.258, 3.63, 5.902], [-3.783, 2.181, 6.416], [-3.775, -2.181, 6.409], [-2.509, 4.361, 6.42], [-5.042, 0.003, 6.423], [-1.257, 2.177, 6.428], [-2.515, 0.005, 6.432], [-1.264, 6.536, 6.437], [-3.779, -2.176, 7.923], [-3.784, 2.18, 7.94], [-2.513, 4.355, 7.947], [-5.036, 0.005, 7.958], [-1.255, 2.178, 7.97], [-2.518, 0.001, 7.981], [-0.005, -0.003, 7.99], [-3.783, 0.733, 8.471], [-2.512, -1.47, 8.462], [-2.53, 2.897, 8.47], [-5.022, -1.444, 8.478], [-5.04, 2.921, 8.476], [-1.256, 0.737, 8.517], [-1.263, 5.073, 8.512], [-2.485, -1.618, 9.814], [-2.654, 2.851, 9.822], [-5.059, 3.047, 9.831], [-4.895, -1.405, 9.838], [-3.8, 0.75, 9.876], [-1.317, 5.011, 9.935], [-1.19, 0.799, 9.949], [-1.275, 2.891, 11.172], [-5.139, 1.698, 11.205], [-2.483, -0.221, 11.106], [-3.84, 0.469, 13.219], [-3.137, -2.217, 13.447], [-0.852, 3.43, 14.326], [-1.256, 0.253, 14.294], [-2.871, 4.365, 15.774], [-2.157, 2.199, 17.68], [-0.454, -0.237, 17.309], [-4.215, 2.004, 15.361], [-2.636, -2.128, 18.671], [0.508, 3.881, 17.242], [-4.642, 1.701, 19.003], [-2.732, 1.416, 20.889], [-1.815, -1.394, 21.728], [-4.537, -3.388, 21.045], [-0.46, 3.281, 23.518], [-3.8, 2.866, 22.908], [-3.008, 0.514, 23.979], [-1.784, -2.76, 25.319]]}, "structure_relaxed_in_r2scan": {"lattice_angstrom": [[-1.259, 6.541, 0.0], [-5.035, -4.361, 0.0], [2.265, -1.234, 38.532]], "species": ["Sn", "Sn", "Pt", "Sn", "Sn", "Sn", "O", "O", "O", "O", "O", "O", "O", "C", "C", "C", "C", "C", "C", "C", "C", "C", "C", "C", "C", "C", "C", "C", "C", "C", "C", "C", "C", "C", "C", "C", "C", "C", "C", "C", "C", "C", "C", "C", "C", "C", "C", "C", "C", "C", "C", "C", "C", "C", "C", "C", "C", "C", "C", "C", "C", "C", "C", "C", "C", "C", "C", "C", "C", "C", "C", "C", "C", "C", "C", "C", "C", "C", "C", "C", "C", "C", "C", "C", "C", "C", "C", "C", "C", "C", "C", "C", "C", "C", "C", "C", "C", "C", "C", "C", "C", "C", "C", "C", "C", "C", "C", "C", "C", "C", "C", "C", "C", "C", "C", "C", "C", "C", "C", "C", "C", "C", "C", "C", "C", "C", "C", "C", "C", "C", "C", "C", "C", "C", "C", "C", "C", "C", "C", "O", "O", "O", "O", "O", "O", "O", "Sn", "Sn", "Sn", "Pt", "Sn", "Sn", "Sn", "Pt", "Sn", "Sn", "Sn", "Sn", "Sn", "Pt", "Sn", "Sn", "Sn", "Sn", "Pt", "Sn", "Sn"], "cartesian_positions_angstrom": [[-2.03, 4.698, -18.434], [-1.307, 0.267, -14.298], [-3.092, 2.016, -13.203], [-4.698, 1.604, -11.157], [-1.506, -0.939, -11.256], [-1.215, 2.353, -11.216], [-1.238, 0.714, -9.925], [-1.223, 5.057, -9.929], [-2.604, 2.952, -9.878], [-3.645, 0.65, -9.844], [-5.092, 3.0, -9.85], [-2.638, -1.527, -9.813], [-4.968, -1.375, -9.848], [-1.242, 5.073, -8.513], [-3.748, 0.705, -8.493], [-1.248, 0.719, -8.511], [-5.029, 2.899, -8.503], [-2.515, -1.475, -8.482], [-2.512, 2.9, -8.511], [-5.02, -1.46, -8.502], [-1.256, -0.726, -7.985], [-5.034, 1.45, -7.979], [-2.513, 1.456, -7.965], [-1.265, 3.639, -7.971], [-5.04, -2.904, -7.966], [-3.778, 3.632, -7.944], [-3.781, -0.725, -7.933], [-5.036, 1.451, -6.433], [-1.255, -0.726, -6.435], [-3.777, 3.63, -6.421], [-5.038, -2.907, -6.428], [-2.511, 1.455, -6.427], [-1.261, 3.636, -6.43], [-3.777, -0.73, -6.415], [-2.519, 4.363, -5.912], [-6.295, 2.182, -5.912], [-2.515, 0.002, -5.91], [-3.777, 2.179, -5.911], [-5.038, 0.002, -5.907], [-1.258, 2.184, -5.908], [-3.778, -2.182, -5.903], [-2.516, 4.362, -4.371], [0.0, -0.0, -4.369], [-5.038, 0.001, -4.368], [-3.778, 2.179, -4.37], [-2.515, 0.001, -4.369], [-1.26, 2.183, -4.368], [-3.777, -2.181, -4.366], [-5.036, -1.454, -3.853], [-1.259, 5.088, -3.853], [-3.776, 0.727, -3.855], [-5.036, 2.907, -3.854], [-1.257, 0.728, -3.854], [-2.519, 2.908, -3.855], [-2.516, -1.453, -3.855], [-5.036, -1.454, -2.313], [-1.259, 5.088, -2.313], [-3.777, 0.727, -2.313], [-5.036, 2.907, -2.313], [-1.259, 0.727, -2.313], [-2.518, 2.907, -2.313], [-2.518, -1.454, -2.313], [-3.777, -0.727, -1.799], [-5.036, 1.454, -1.799], [-2.518, 1.454, -1.799], [-3.777, 3.634, -1.799], [-5.036, -2.907, -1.799], [-1.259, 3.634, -1.799], [-1.259, -0.727, -1.799], [-3.777, -0.727, -0.257], [-5.036, 1.454, -0.257], [-2.518, 1.454, -0.257], [-3.777, 3.634, -0.257], [-5.036, -2.907, -0.257], [-1.259, 3.634, -0.257], [-1.259, -0.727, -0.257], [-2.518, 0.0, 0.257], [-3.777, 2.18, 0.257], [-1.259, 2.18, 0.257], [-2.518, 4.361, 0.257], [-3.777, -2.18, 0.257], [-5.036, 0.0, 0.257], [-1.259, 6.541, 0.257], [-2.518, 0.0, 1.799], [-3.777, 2.18, 1.799], [-1.259, 2.18, 1.799], [-2.518, 4.361, 1.799], [-3.777, -2.18, 1.799], [-5.036, 0.0, 1.799], [-1.259, 6.541, 1.799], [-1.259, 0.727, 2.313], [-2.518, 2.907, 2.313], [-5.036, -1.454, 2.313], [-1.259, 5.088, 2.313], [-2.518, -1.454, 2.313], [-3.777, 0.727, 2.313], [-5.036, 2.907, 2.313], [-1.259, 0.726, 3.853], [-2.516, 2.906, 3.854], [-5.034, -1.453, 3.855], [-1.26, 5.087, 3.854], [-2.517, -1.453, 3.855], [-3.776, 0.727, 3.854], [-5.036, 2.906, 3.854], [-5.037, 1.453, 4.368], [-3.774, 3.634, 4.366], [-1.258, -0.726, 4.371], [-3.775, -0.724, 4.369], [-5.035, -2.908, 4.369], [-1.256, 3.633, 4.369], [-2.516, 1.452, 4.368], [-3.773, 3.633, 5.904], [-1.259, -0.729, 5.914], [-5.036, 1.452, 5.906], [-3.774, -0.723, 5.91], [-5.036, -2.91, 5.91], [-2.515, 1.453, 5.909], [-1.257, 3.632, 5.908], [-3.779, 2.18, 6.419], [-3.775, -2.176, 6.416], [-2.513, 4.36, 6.426], [-5.038, 0.003, 6.426], [-1.257, 2.181, 6.431], [-2.515, 0.005, 6.436], [-1.26, 6.538, 6.434], [-3.773, -2.178, 7.936], [-3.776, 2.177, 7.944], [-2.512, 4.356, 7.96], [-5.034, 0.004, 7.964], [-1.252, 2.178, 7.968], [-2.516, 0.004, 7.989], [-0.0, -0.004, 7.981], [-3.794, 0.742, 8.494], [-2.522, -1.448, 8.497], [-2.544, 2.91, 8.492], [-5.036, -1.435, 8.503], [-5.046, 2.935, 8.487], [-1.26, 0.748, 8.524], [-1.271, 5.088, 8.512], [-2.489, -1.57, 9.85], [-2.632, 2.83, 9.833], [-5.02, 3.048, 9.824], [-4.92, -1.44, 9.847], [-3.832, 0.751, 9.892], [-1.311, 5.045, 9.92], [-1.173, 0.802, 9.916], [-1.297, 3.198, 11.212], [-5.179, 1.781, 11.27], [-2.47, -0.109, 11.124], [-3.596, 0.856, 13.269], [-3.544, -2.039, 13.471], [-0.601, 4.2, 14.737], [-1.102, 0.839, 14.287], [-2.959, 5.06, 15.439], [-1.38, 1.987, 17.915], [-0.271, -0.76, 17.724], [-3.388, 2.407, 15.578], [-2.362, -2.45, 19.062], [1.233, 3.672, 16.972], [-4.055, 1.42, 18.753], [-2.082, 0.667, 20.685], [-0.991, -2.304, 21.789], [-3.764, -4.27, 21.274], [-0.129, 2.438, 23.372], [-2.904, 1.802, 23.039], [-2.426, -0.774, 23.847], [-1.345, -3.406, 25.404]]}}], "notes_on_the_results": {"notes": ["the search could add or remove atoms at the chemical potentials given, as if from a reservoir, and the interface energy includes what that gained; had the two crystals been their only source, with pure elements left over, the same cells would give −1.79 J/m², or less if those elements reacted in turn"]}, "run_times": ["structure search with the learned potential PET-MAD (167 atoms): 1,492 s on 16 vCPUs (AMD EPYC).", "r²SCAN relaxation in our DFT code (167 atoms): 468 s on 16 vCPUs (AMD EPYC).", "r²SCAN single point in our DFT code (167 atoms): 779 s on 16 vCPUs (AMD EPYC)."]}